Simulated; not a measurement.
{"material": "amorphous Hf₀.₈Al₀.₂O₁.₃₈N₀.₃₅ on monolayer WSe₂", "family": "amorphous insulators on monolayer channels", "design": {"channel": "WSe2", "host": "Hf", "guest": "Al", "share": 0.2, "nitrogen": 0.2}, "what": "one periodic stack of amorphous Hf₀.₈Al₀.₂O₁.₃₈N₀.₃₅ and monolayer WSe₂, with two interfaces", "formula": "Al9Hf37W12H8N17O66Se24", "method": "A stack is periodic, with one perfect trigonal prismatic sheet of 12 formula units between the two faces of a film of the insulator. The film was melted and quenched alone by the learned potential PET-MAD, with every mass set to 25 u, and four hydrogens on each face, which extra anions balance (two H₂O in an oxide). Restraints kept it within 21 Å, the anions apart, and each hydrogen on an anion near its face. That potential, with D3's dispersion, laid the sheet on the film and set the stack's height. Then r²SCAN+rVV10 relaxed its atoms for up to about eight steps at Γ, and r²SCAN at one other k-point lined up the sheet and the film's middle by the potentials at their atoms. The insulator's edges are medians over 6 cells of the glass alone, which PET-MAD quenched and r²SCAN relaxed. They are from PBE0 with 1/ε∞ of exact exchange, in one snapshot of PET-MAD's zero-point and 300 K vibrations. The sheet is cut from the 2H crystal, as r²SCAN+rVV10 relaxes that. Its edges are the free sheet's in HSE06, each moved as spin–orbit coupling moves r²SCAN's. The code is our DFT code, but for the crystal, the spin–orbit shifts and the glass's ε∞, which are VASP's.", "check_against_measurements": {"summary": "This method failed its check, against 20 barriers for holes by photoemission on MoS₂ and WS₂ of one or more layers. A change of insulator was 1.31 eV off (root mean square), where 0.5 was allowed and predicting no change gives 1.28. The values were 1.0 eV off, and the worst, one each of TiO₂ and ZnO, 2.5 eV. Three changes of channel on silica were 0.95 eV off, against 0.57. Six conduction edges by internal photoemission were from 0.4 eV too low to 1.4 eV too high. These figures are from before hydrogen was tethered to the anions in the melt. The channel's gap, which the barrier for electrons subtracts, is unchecked, as are the density, the permittivity and the bonds.", "properties": {}}, "caveats": ["The barriers rest on the dipoles of the film's faces, which the potential and the assumed amount of hydrogen set, and the standard errors leave that out. The potential feels no long-range field, and nothing keeps a film unpolarised. So a stack's barriers are for the film's middle, between faces whose own can differ by 2 eV. An insulator that is grown on a sheet may meet it quite differently, and its screening of the sheet's gap isn't included.", "A stack has a gap if r²SCAN gives it over 0.3 eV at its one k-point. The others are averaged in, and the mean is unsound if they are the majority.", "By our own rule, a cell is partly crystallised if its cations' strongest Bragg peak is over half a perfect crystal's. Glassy ones have 0.15 to 0.4 of it, and some lie between.", "The hybrid's gaps of these glasses can miss those of real films by about 2 eV either way. Silica's is 9.9 eV against a measured 8.9 (Afanas'ev and Stesmans, 2000).", "The quick quench leaves defects in some films, such as molecules of water, or silicon with under four anions."], "this_stack": {"electron_barrier_ev": 1.792, "hole_barrier_ev": 1.317, "r2scan_gap_at_one_k_point_ev": 2.114}, "mean_of_all_stacks": {"electron_barrier_ev": 1.366, "hole_barrier_ev": 1.744, "percent_with_a_gap": 100.0}, "partly_crystallised": false, "strongest_bragg_peak_of_the_cations": 0.323, "closest_pair_across_without_hydrogen": {"atoms": "Se–O", "angstrom": 3.03}, "hydrogens_on_no_anion": 0, "oxygens_with_two_or_more_hydrogens": 1, "quench_ps": 14.1, "structure_from_learned_potential": {"lattice_angstrom": [[11.424, 0.0, 0.0], [-5.712, 9.894, 0.0], [0.0, 0.0, 23.358]], "sites_fractional": [["W", 0.1729, 0.7104, 0.069], ["Se", 0.8405, 0.3761, 0.9972], ["Se", 0.8401, 0.3754, 0.1401], ["W", 0.3392, 0.0437, 0.0701], ["Se", 0.0063, 0.7093, 0.9979], ["Se", 0.0067, 0.7088, 0.1407], ["W", 0.1731, 0.2085, 0.0699], ["Se", 0.8399, 0.8745, 0.9979], ["Se", 0.8393, 0.8756, 0.1406], ["W", 0.3415, 0.5425, 0.069], ["Se", 0.0069, 0.2083, 0.998], ["Se", 0.0037, 0.2079, 0.1396], ["W", 0.5065, 0.8755, 0.0688], ["Se", 0.1738, 0.5422, 0.9981], ["Se", 0.1748, 0.5446, 0.1385], ["W", 0.5072, 0.3775, 0.0701], ["Se", 0.1732, 0.0426, 0.9984], ["Se", 0.1722, 0.0419, 0.1416], ["W", 0.6737, 0.7086, 0.0696], ["Se", 0.34, 0.3748, 0.9985], ["Se", 0.3393, 0.3761, 0.141], ["W", 0.8382, 0.0409, 0.0686], ["Se", 0.5081, 0.7086, 0.9981], ["Se", 0.5066, 0.7094, 0.1406], ["W", 0.6739, 0.2093, 0.0686], ["Se", 0.3399, 0.8789, 0.9992], ["Se", 0.34, 0.876, 0.1404], ["W", 0.8403, 0.5424, 0.0693], ["Se", 0.5066, 0.2112, 0.999], ["Se", 0.5079, 0.2102, 0.1401], ["W", 0.0064, 0.8754, 0.0696], ["Se", 0.6736, 0.5422, 0.9984], ["Se", 0.6746, 0.5432, 0.1413], ["W", 0.0059, 0.3755, 0.0686], ["Se", 0.6725, 0.042, 0.9969], ["Se", 0.6715, 0.0411, 0.139], ["O", 0.6098, 0.4365, 0.8345], ["Al", 0.4424, 0.7121, 0.3337], ["Hf", 0.2689, 0.6918, 0.4699], ["Hf", 0.5973, 0.0558, 0.314], ["O", 0.7473, 0.1104, 0.2625], ["Hf", 0.9925, 0.7596, 0.4014], ["N", 0.4998, 0.6423, 0.8147], ["N", 0.5461, 0.5042, 0.7045], ["O", 0.8713, 0.3569, 0.3162], ["O", 0.1248, 0.9864, 0.6093], ["Hf", 0.5412, 0.4788, 0.6132], ["O", 0.8187, 0.731, 0.3591], ["O", 0.1344, 0.539, 0.4157], ["Hf", 0.2983, 0.5612, 0.8212], ["N", 0.8625, 0.9119, 0.6742], ["O", 0.5988, 0.725, 0.3435], ["O", 0.8639, 0.1635, 0.6419], ["O", 0.8226, 0.4652, 0.536], ["Hf", 0.172, 0.7325, 0.7553], ["N", 0.1964, 0.8188, 0.4297], ["O", 0.6891, 0.006, 0.3802], ["O", 0.4543, 0.0723, 0.883], ["Hf", 0.384, 0.3369, 0.4726], ["O", 0.188, 0.6763, 0.2946], ["Hf", 0.2462, 0.3314, 0.3521], ["O", 0.9787, 0.4761, 0.6352], ["Hf", 0.31, 0.1471, 0.5861], ["N", 0.1868, 0.2771, 0.4395], ["O", 0.5302, 0.978, 0.6428], ["Hf", 0.0677, 0.0831, 0.4716], ["O", 0.3483, 0.2254, 0.8659], ["Hf", 0.8584, 0.1242, 0.5575], ["Al", 0.532, 0.7972, 0.7741], ["O", 0.5307, 0.5481, 0.493], ["O", 0.6522, 0.2203, 0.3743], ["O", 0.0135, 0.3249, 0.5418], ["Al", 0.3968, 0.9179, 0.8495], ["O", 0.9463, 0.5785, 0.3657], ["N", 0.1248, 0.2069, 0.2763], ["N", 0.7409, 0.2552, 0.8407], ["O", 0.3244, 0.025, 0.6653], ["Hf", 0.7128, 0.5446, 0.4919], ["N", 0.4704, 0.1909, 0.7542], ["O", 0.0971, 0.5809, 0.816], ["O", 0.7194, 0.8152, 0.4619], ["O", 0.4575, 0.2803, 0.6482], ["Hf", 0.6973, 0.9548, 0.668], ["O", 0.5882, 0.3877, 0.5452], ["O", 0.4925, 0.1417, 0.5751], ["Al", 0.3136, 0.4791, 0.5634], ["O", 0.0897, 0.0432, 0.7798], ["N", 0.6896, 0.9235, 0.5784], ["Al", 0.8005, 0.4022, 0.378], ["O", 0.3243, 0.5357, 0.3094], ["Al", 0.6773, 0.2984, 0.5609], ["O", 0.0714, 0.408, 0.252], ["O", 0.8376, 0.453, 0.7401], ["Hf", 0.5245, 0.9762, 0.5547], ["N", 0.005, 0.9569, 0.4054], ["O", 0.4447, 0.7754, 0.5187], ["N", 0.334, 0.7382, 0.8813], ["O", 0.2366, 0.7163, 0.6691], ["O", 0.9538, 0.0104, 0.5441], ["Hf", 0.4822, 0.2495, 0.355], ["N", 0.2458, 0.1049, 0.5016], ["Hf", 0.0583, 0.3577, 0.4548], ["O", 0.7001, 0.3015, 0.6376], ["O", 0.5, 0.1508, 0.2763], ["Hf", 0.9392, 0.2134, 0.2895], ["Hf", 0.9063, 0.4206, 0.8073], ["Hf", 0.8934, 0.9157, 0.7596], ["O", 0.692, 0.1262, 0.7209], ["O", 0.9904, 0.7305, 0.5991], ["O", 0.9008, 0.1366, 0.4629], ["Hf", 0.8623, 0.3278, 0.6821], ["Hf", 0.0638, 0.5083, 0.3326], ["Hf", 0.9123, 0.8619, 0.6011], ["O", 0.458, 0.8604, 0.2991], ["N", 0.2669, 0.9022, 0.7995], ["O", 0.2026, 0.3586, 0.8428], ["Al", 0.4377, 0.3231, 0.7193], ["O", 0.3448, 0.7188, 0.7624], ["Hf", 0.6278, 0.5811, 0.7845], ["Hf", 0.3425, 0.6161, 0.6811], ["O", 0.5325, 0.7714, 0.695], ["Hf", 0.2764, 0.8375, 0.3452], ["O", 0.3051, 0.9003, 0.5508], ["O", 0.8694, 0.3416, 0.434], ["Hf", 0.7792, 0.8818, 0.3819], ["O", 0.9643, 0.315, 0.758], ["O", 0.7244, 0.6736, 0.5741], ["N", 0.3424, 0.3402, 0.5673], ["O", 0.4604, 0.2236, 0.4423], ["O", 0.5134, 0.0125, 0.468], ["O", 0.712, 0.9121, 0.7609], ["Hf", 0.1876, 0.8429, 0.6242], ["Hf", 0.7197, 0.1454, 0.4429], ["Hf", 0.3426, 0.0161, 0.4588], ["O", 0.0553, 0.3206, 0.3603], ["O", 0.1122, 0.6165, 0.5362], ["Hf", 0.532, 0.1439, 0.6737], ["Hf", 0.1147, 0.2525, 0.7751], ["Al", 0.9647, 0.6247, 0.5403], ["O", 0.9192, 0.0992, 0.8047], ["O", 0.6, 0.4113, 0.3014], ["O", 0.8168, 0.7322, 0.7883], ["Hf", 0.5493, 0.2393, 0.8362], ["O", 0.4026, 0.0306, 0.3684], ["O", 0.8996, 0.0185, 0.3178], ["Al", 0.0779, 0.4757, 0.581], ["Hf", 0.0822, 0.0223, 0.3228], ["O", 0.1052, 0.8393, 0.7098], ["Hf", 0.628, 0.553, 0.3541], ["O", 0.9186, 0.6979, 0.4835], ["N", 0.6983, 0.471, 0.4137], ["O", 0.3706, 0.7411, 0.3943], ["O", 0.2719, 0.1638, 0.3471], ["N", 0.7124, 0.166, 0.5321], ["O", 0.1133, 0.8651, 0.3228], ["O", 0.2516, 0.5082, 0.5], ["N", 0.4354, 0.4165, 0.3846], ["O", 0.5491, 0.9385, 0.8179], ["Hf", 0.7409, 0.0969, 0.7998], ["Hf", 0.6041, 0.7447, 0.5302], ["O", 0.2401, 0.4682, 0.7406], ["O", 0.2151, 0.4889, 0.6184], ["Hf", 0.2467, 0.0323, 0.747], ["O", 0.4627, 0.6055, 0.6011], ["O", 0.2631, 0.2402, 0.7309], ["H", 0.5458, 0.2164, 0.2463], ["H", 0.1827, 0.2382, 0.2402], ["H", 0.0344, 0.441, 0.2233], ["H", 0.2767, 0.5286, 0.2739], ["H", 0.3062, 0.2819, 0.8652], ["H", 0.403, 0.7441, 0.9107], ["H", 0.2969, 0.1481, 0.8904], ["H", 0.2477, 0.7091, 0.904]]}, "structure_after_r2scan": {"lattice_angstrom": [[11.424, 0.0, 0.0], [-5.712, 9.894, 0.0], [0.0, 0.0, 23.358]], "sites_fractional": [["W", 0.1503, 0.7324, 0.07], ["Se", 0.8175, 0.3974, 0.9986], ["Se", 0.8163, 0.3961, 0.1425], ["W", 0.3179, 0.0641, 0.0699], ["Se", 0.9828, 0.7302, 0.9985], ["Se", 0.9837, 0.7308, 0.1421], ["W", 0.1502, 0.2304, 0.0706], ["Se", 0.8166, 0.8965, 0.9987], ["Se", 0.8177, 0.8977, 0.1426], ["W", 0.3173, 0.5629, 0.0707], ["Se", 0.9829, 0.2295, 0.999], ["Se", 0.9811, 0.2278, 0.1417], ["W", 0.4827, 0.897, 0.07], ["Se", 0.1493, 0.5626, 0.9995], ["Se", 0.1509, 0.5668, 0.1404], ["W", 0.4842, 0.3981, 0.0705], ["Se", 0.1503, 0.0641, 0.9988], ["Se", 0.1508, 0.0629, 0.1416], ["W", 0.6523, 0.7304, 0.0712], ["Se", 0.3169, 0.3969, 0.9989], ["Se", 0.3172, 0.397, 0.1423], ["W", 0.8151, 0.0622, 0.0703], ["Se", 0.4861, 0.7296, 0.0004], ["Se", 0.484, 0.7307, 0.1422], ["W", 0.6507, 0.2303, 0.0699], ["Se", 0.3168, 0.8982, 0.9986], ["Se", 0.3171, 0.8979, 0.1421], ["W", 0.8172, 0.5634, 0.0706], ["Se", 0.4852, 0.2323, 0.9989], ["Se", 0.484, 0.231, 0.1414], ["W", 0.9832, 0.8969, 0.0702], ["Se", 0.6511, 0.564, 0.9989], ["Se", 0.6511, 0.5634, 0.1427], ["W", 0.9823, 0.3959, 0.0706], ["Se", 0.6495, 0.063, 0.9979], ["Se", 0.648, 0.0627, 0.1413], ["O", 0.598, 0.4284, 0.8284], ["Al", 0.4518, 0.7075, 0.335], ["Hf", 0.2798, 0.6921, 0.471], ["Hf", 0.6084, 0.0505, 0.3137], ["O", 0.758, 0.1024, 0.2621], ["Hf", 0.0018, 0.7536, 0.4011], ["N", 0.4966, 0.6366, 0.8152], ["N", 0.5066, 0.4956, 0.7017], ["O", 0.8824, 0.3518, 0.3154], ["O", 0.1323, 0.9781, 0.6082], ["Hf", 0.5436, 0.4699, 0.6093], ["O", 0.8292, 0.7267, 0.3579], ["O", 0.142, 0.5369, 0.4178], ["Hf", 0.2933, 0.5514, 0.8219], ["N", 0.8697, 0.9089, 0.6757], ["O", 0.608, 0.7199, 0.3444], ["O", 0.8707, 0.1602, 0.6431], ["O", 0.8293, 0.4589, 0.537], ["Hf", 0.1778, 0.7184, 0.7485], ["N", 0.2058, 0.8148, 0.4288], ["O", 0.7011, 0.0029, 0.3799], ["O", 0.4439, 0.0647, 0.8813], ["Hf", 0.3967, 0.3313, 0.4725], ["O", 0.1976, 0.6706, 0.2954], ["Hf", 0.2561, 0.326, 0.3538], ["O", 0.9885, 0.4704, 0.6385], ["Hf", 0.3167, 0.1403, 0.5862], ["N", 0.199, 0.2753, 0.4403], ["O", 0.5382, 0.974, 0.6411], ["Hf", 0.0772, 0.0794, 0.4716], ["O", 0.3526, 0.2307, 0.8704], ["Hf", 0.8713, 0.123, 0.5588], ["Al", 0.5334, 0.7941, 0.7743], ["O", 0.5414, 0.5426, 0.4935], ["O", 0.6635, 0.2158, 0.3741], ["O", 0.0231, 0.3245, 0.5438], ["Al", 0.3943, 0.9123, 0.8469], ["O", 0.9548, 0.5728, 0.3654], ["N", 0.1295, 0.197, 0.2752], ["N", 0.734, 0.2493, 0.8396], ["O", 0.3299, 0.0152, 0.6611], ["Hf", 0.7233, 0.5392, 0.4913], ["N", 0.4627, 0.1824, 0.7524], ["O", 0.0986, 0.57, 0.8119], ["O", 0.7342, 0.8103, 0.4621], ["O", 0.467, 0.277, 0.6476], ["Hf", 0.7025, 0.9505, 0.6683], ["O", 0.5934, 0.3776, 0.5419], ["O", 0.4981, 0.1342, 0.5738], ["Al", 0.3217, 0.4759, 0.5629], ["O", 0.0897, 0.0271, 0.7821], ["N", 0.7013, 0.9199, 0.5785], ["Al", 0.8101, 0.3969, 0.3773], ["O", 0.3342, 0.5309, 0.3115], ["Al", 0.6831, 0.2905, 0.5603], ["O", 0.091, 0.4059, 0.2542], ["O", 0.8341, 0.4461, 0.739], ["Hf", 0.5361, 0.9711, 0.5535], ["N", 0.0152, 0.952, 0.4057], ["O", 0.4589, 0.7731, 0.5173], ["N", 0.3267, 0.7333, 0.8802], ["O", 0.2491, 0.7106, 0.6654], ["O", 0.9669, 0.0101, 0.5455], ["Hf", 0.4934, 0.2442, 0.3548], ["N", 0.2567, 0.103, 0.5017], ["Hf", 0.0687, 0.356, 0.4562], ["O", 0.7045, 0.2952, 0.6368], ["O", 0.5201, 0.1532, 0.2747], ["Hf", 0.9492, 0.2092, 0.2901], ["Hf", 0.901, 0.4171, 0.8072], ["Hf", 0.8922, 0.9072, 0.7617], ["O", 0.6921, 0.1208, 0.7208], ["O", 0.9968, 0.7255, 0.5984], ["O", 0.9131, 0.1346, 0.4643], ["Hf", 0.8641, 0.3208, 0.6827], ["Hf", 0.0744, 0.5036, 0.3341], ["Hf", 0.9221, 0.8592, 0.6024], ["O", 0.4685, 0.855, 0.2996], ["N", 0.2709, 0.8898, 0.7924], ["O", 0.2047, 0.3482, 0.8433], ["Al", 0.4239, 0.3106, 0.7164], ["O", 0.348, 0.703, 0.76], ["Hf", 0.6159, 0.5734, 0.7801], ["Hf", 0.3633, 0.5919, 0.6841], ["O", 0.5403, 0.7681, 0.6953], ["Hf", 0.2871, 0.8339, 0.3449], ["O", 0.3147, 0.892, 0.5446], ["O", 0.8796, 0.3386, 0.434], ["Hf", 0.7889, 0.8767, 0.3817], ["O", 0.953, 0.3019, 0.7615], ["O", 0.7328, 0.6668, 0.5746], ["N", 0.3519, 0.3374, 0.567], ["O", 0.4693, 0.2159, 0.4412], ["O", 0.5253, 0.0096, 0.4664], ["O", 0.7144, 0.909, 0.762], ["Hf", 0.1967, 0.8293, 0.6202], ["Hf", 0.7318, 0.142, 0.4428], ["Hf", 0.3516, 0.0105, 0.4596], ["O", 0.0651, 0.3164, 0.3617], ["O", 0.1238, 0.6169, 0.5413], ["Hf", 0.5352, 0.1371, 0.6733], ["Hf", 0.1133, 0.242, 0.7753], ["Al", 0.9718, 0.6174, 0.5413], ["O", 0.9216, 0.092, 0.8063], ["O", 0.6123, 0.4077, 0.3], ["O", 0.8065, 0.7184, 0.7849], ["Hf", 0.5413, 0.2321, 0.8343], ["O", 0.414, 0.0267, 0.3663], ["O", 0.9107, 0.0159, 0.3195], ["Al", 0.0912, 0.4742, 0.585], ["Hf", 0.0927, 0.0173, 0.3226], ["O", 0.1091, 0.8255, 0.7045], ["Hf", 0.6381, 0.5479, 0.3527], ["O", 0.9296, 0.6896, 0.4827], ["N", 0.7058, 0.464, 0.413], ["O", 0.3804, 0.7362, 0.3956], ["O", 0.2823, 0.1593, 0.3459], ["N", 0.7227, 0.1606, 0.5323], ["O", 0.1233, 0.8606, 0.3229], ["O", 0.258, 0.5068, 0.5012], ["N", 0.4458, 0.4103, 0.3845], ["O", 0.5485, 0.9345, 0.817], ["Hf", 0.7443, 0.0949, 0.8], ["Hf", 0.6164, 0.7416, 0.5303], ["O", 0.2305, 0.4501, 0.7426], ["O", 0.2274, 0.4805, 0.621], ["Hf", 0.2399, 0.0152, 0.742], ["O", 0.4733, 0.6033, 0.5983], ["O", 0.2489, 0.2205, 0.7247], ["H", 0.5757, 0.2327, 0.2518], ["H", 0.1983, 0.2477, 0.2438], ["H", 0.0646, 0.4482, 0.225], ["H", 0.2826, 0.5217, 0.2768], ["H", 0.306, 0.2834, 0.8666], ["H", 0.3917, 0.7409, 0.9119], ["H", 0.2938, 0.1459, 0.8893], ["H", 0.2367, 0.7043, 0.8999]]}, "definitions": "The barrier for holes is the channel's valence edge less the insulator's, and that for electrons is the insulator's conduction edge less the channel's. By our own rule, the glass's valence edge passes over one filled level for every 20 anions, which in oxides usually puts it 0.2 to 0.7 eV under the highest, and with nitrogen can put it further. Its conduction edge passes over up to as many empty levels that are spread over fewer than ten atoms.", "run_times": ["r²SCAN and HSE06 on the channel in our DFT code, 2 runs (3 to 12 atoms): 24 to 45 s each on 16 vCPUs (AMD EPYC, Intel Xeon).", "melt, quench and vibrations of the glass with PET-MAD, 6 runs (109 atoms): 2,021 to 3,197 s each on 4 vCPUs (AMD EPYC).", "r²SCAN relaxation of the glass in our DFT code, 6 runs (109 atoms): 165 to 440 s each on 16 vCPUs (AMD EPYC).", "levels of the glass in our DFT code, once with HSE06 and twice with dielectric-dependent PBE0, 6 runs (109 atoms): 573 to 859 s each on 16 vCPUs (AMD EPYC, Intel Xeon).", "melt and quench of the film with PET-MAD, 16 runs (137 atoms): 1,731 to 6,063 s each on 4 vCPUs (AMD EPYC).", "relaxation of the sheet on the film with PET-MAD and D3, 16 runs (173 atoms): 442 to 648 s each on 4 vCPUs (AMD EPYC).", "r²SCAN+rVV10 relaxation of the stack in our DFT code, 16 runs (173 atoms): 139 to 261 s each on 16 vCPUs (AMD EPYC, Intel Xeon)."]}